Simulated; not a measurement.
{"formula": "NaTl2USe4", "space_group": "P2/m", "property": "electric field gradients and quadrupole couplings", "method": {"name": "r²SCAN+rVV10", "program": "dft", "known_error": "In our tests on 74 crystals, none a known magnet or with a U, 83 quadrupole couplings lay typically 10% from the measured ones, but small ones can be far off, and in four salts with nearly degenerate d orbitals Fe's Mössbauer splittings were mostly 1.6 to 3 times too large."}, "notes": ["The gradients are for atoms at rest. Vzz is the tensor's principal value of largest size. A coupling is the size of eQVzz/h, for the isotope's tabulated quadrupole moment Q (Stone, IAEA, INDC(NDS)-0833, 2021). A site's number counts its element's sites in the structure's order.", "Spin–orbit coupling is left out, which can move the gradients at and beside Tl and U. In our tests it moved some heavy elements' by next to nothing, and Bi's in Bi₂Se₃ by over half.", "We haven't compared a gradient at Tl1 and Tl2 with measurement, so the known error doesn't cover it.", "The gradients are those of the magnetic state, whose order, uneven filling of the orbitals or slight distortion can give a site a gradient or an asymmetry that the structure's symmetry forbids. Where it makes a site's atoms differ, the largest is given. An NQR line leaves out the hyperfine field of that order, which would split it.", "The remaining notes are on the crystal's structure and ground state.", "A partly filled 5f shell has several states in r²SCAN, and a calculation can end in one that is up to 0.1 eV per atom above the lowest, with another gap and another ranking of the magnetic orders.", "The ground state's moments on uranium are the spins alone, without the orbital moments that spin–orbit coupling brings. The real moments on uranium, and their order, may be quite different, or they may vanish.", "r²SCAN puts the filled 5f levels of uranium too high and the empty ones too low, so the real gap may be much wider than r²SCAN's.", "With spin–orbit coupling a gap in r²SCAN+rVV10 is usually too narrow, so it needn't be nearer the real one than the gap without.", "r²SCAN+rVV10 can choose the wrong magnetic order, or give one to a crystal that really has none."], "caution": "Some of these results are doubtful; see the notes after them.", "values": {"sites": {"Na": {"Vzz_1e21_V_per_m2": -0.26, "asymmetry": 0.69, "Vzz_axis": "along a", "isotope": "23Na", "quadrupole_coupling_size_MHz": 0.658, "highest_NQR_line_MHz": 0.354}, "Tl1": {"Vzz_1e21_V_per_m2": -5.51, "asymmetry": 0.51}, "Tl2": {"Vzz_1e21_V_per_m2": -5.94, "asymmetry": 0.31}, "U": {"Vzz_1e21_V_per_m2": null}, "Se1": {"Vzz_1e21_V_per_m2": -6.06, "asymmetry": 0.78}, "Se2": {"Vzz_1e21_V_per_m2": 4.98, "asymmetry": 0.05}}}, "structure": {"cell": {"a": 7.124, "b": 4.215, "c": 7.922, "beta": 107.13}, "sites": [["Na", "1a", 0, 0, 0], ["Tl", "1f", 0, 0.5, 0.5], ["Tl", "1g", 0.5, 0, 0.5], ["U", "1e", 0.5, 0.5, 0], ["Se", "2m", 0.2806, 0, 0.7954], ["Se", "2n", 0.2659, 0.5, 0.209]], "relaxed_in": "r²SCAN+rVV10", "starting_structure": "a calculated one from the Alexandria database"}, "ground_state": {"method": "r²SCAN+rVV10", "program": "dft", "energy_above_hull_meV_per_atom": 17, "magnetic_order": "antiferromagnetic"}, "notes_on_the_results": {"notes": ["In 10²¹ V/m², Vzz comes out as −23.4 (asymmetry 0.91) at U. That isn't given as a value, since the f shell may be partly filled, and this calculation can't be relied on for which of its orbitals are filled.", "Where the asymmetry is near 1, Vzz's sign and axis say little."]}, "run_times": {"this_property": ["r²SCAN+rVV10 single point with electric field gradients (16 atoms, 192 k-points, spin-polarised): 85 s on 16 vCPUs (Intel Xeon)."]}}